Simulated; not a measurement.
{"formula": "CaTi2F10", "space_group": "C2", "property": "second-order optical susceptibility", "method": {"name": "r²SCAN perturbation theory to third order, for the electrons at low frequency with the ions held", "program": "The DFT code, with our own scripts for the figures over directions", "known_error": "In our tests on 17 crystals with gaps over 1.5 eV in r²SCAN, a main entry was typically 15% from the one measured with infrared light and at worst 3 times it, in NaNO₂, and small entries were far rougher."}, "notes": ["The response has local fields but no excitons, and keeps r²SCAN's own gap, which is about 4.9 eV on its k-mesh, though a mesh can miss the band edges.", "d is half of χ⁽²⁾, in Voigt's notation with x along a, y along b and z normal to both. Symmetry, and Kleinman's at low frequency, gives the entries that aren't listed, and all change sign in the inverted crystal.", "A powder's d is Kurtz and Perry's root mean square over orientations, which ignores phase matching. The largest d is a size, without its sign.", "Miller's ratio is the powder's d over the cube of the mean linear susceptibility.", "A direction in square brackets is a lattice vector's.", "The remaining notes are on the crystal's structure and ground state.", "The gap of a halide in r²SCAN is typically 25 to 35% too narrow, by our tests."], "caution": "Some of these results are doubtful; see the notes after them.", "structure": {"cell": {"a": 9.067, "b": 6.547, "c": 7.738, "beta": 117.09}, "sites": [["Ca", "2a", 0, 0, 0], ["Ti", "4c", 0.0096, 0.4609, 0.258], ["F", "2a", 0, 0.3993, 0], ["F", "2b", 0, 0.5029, 0.5], ["F", "4c", 0.0189, 0.7309, 0.1954], ["F", "4c", 0.0181, 0.181, 0.7515], ["F", "4c", 0.2275, 0.44, 0.3844], ["F", "4c", 0.2238, 0.4902, 0.862]], "relaxed_in": "r²SCAN", "starting_structure": "a calculated one from the Materials Project"}, "values": {"powder_d_pm_per_V": 0.14, "largest_d_with_pump_and_harmonic_polarised_alike_pm_per_V": 0.21, "light_polarised_for_that_d": "along [2 2 −1]", "d_pm_per_V": {"d16": 0.18, "d22": -0.18, "d14": -0.06, "d23": 0.03}, "refractive_indices_for_light_polarised": {"at θ = 32° from z and φ = 180° from x": 1.471, "along b": 1.479, "at θ = 58° from z and φ = 0° from x": 1.481}, "miller_ratio_pm_per_V": 0.083}, "ground_state": {"method": "r²SCAN", "program": "dft", "energy_above_hull_meV_per_atom": 38, "magnetic_order": "none"}, "notes_on_the_results": {"notes": ["A polar vibration, at 7i cm⁻¹, is too near zero to tell whether the crystal would distort.", "The remaining notes are on the crystal's structure and ground state.", "The crystal lies 38 meV per atom above another structure of this formula, one from our own calculations in space group Pban."]}, "run_times": {"this_property": ["r²SCAN DFPT Raman tensors and χ⁽²⁾ with their ground state (13 atoms, 18 k-points, 48-point k-mesh for the density and further k-points of its own for the field's response): 48 s on 16 vCPUs (Intel Xeon)."]}}